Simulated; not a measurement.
{"formula": "Ba3In4O9", "space_group": "R32", "property": "quasiparticle band gap", "method": {"name": "G₀W₀ from r²SCAN, without phonons or spin–orbit coupling, but for the values that name the coupling", "program": "dft", "known_error": "In our tests on 25 oxides such as SnO₂, CaO and LaAlO₃, G₀W₀ from r²SCAN missed 12 measured band gaps by 0.4 eV on average, either way, and lay 0.3 above 13 edges of absorption."}, "notes": ["For the gap with spin–orbit coupling, each band edge is moved as the coupling moves it in r²SCAN.", "Excitons absorb light below this gap: by some tens of meV in a covalent semiconductor, by up to several tenths of an eV in an oxide, and by 1 to 4 eV where molecular ions or separate groups, such as NO₂⁻ or VO₄³⁻, hold them.", "The DFT code gives the quasiparticle levels, and our own scripts extrapolate them in plane waves and k-points and interpolate them onto a denser mesh of k-points.", "Coordinates of k are in the reciprocal axes of the conventional cell."], "caution": "Some of these results are doubtful; see the notes after them.", "structure": {"cell": {"a": 5.91, "c": 24.476}, "sites": [["Ba", "3a", 0, 0, 0], ["Ba", "6c", 0, 0, 0.4196], ["In", "6c", 0, 0, 0.1593], ["In", "6c", 0, 0, 0.2822], ["O", "9d", 0.4595, 0, 0], ["O", "18f", 0.0129, 0.5396, 0.4434]], "relaxed_in": "r²SCAN", "starting_structure": "a calculated one, made by putting other elements into a structure from the Materials Project or the Crystallography Open Database and relaxing it with the learned potential PET-OMat"}, "values": {"band_gap_eV": 3.41, "gap_type": "indirect, but nearly direct", "valence_top_at": "zone-boundary point k = (0.5, 0, 0.5)", "conduction_bottom_at": "Γ", "least_direct_gap_eV": 3.43, "least_direct_gap_at": "Γ", "numerical_error_eV": 0.08, "quasiparticle_weight_at_valence_top": 0.76, "quasiparticle_weight_at_conduction_bottom": 0.83, "gap_between_the_same_states_in_r²SCAN_eV": 2.26, "gap_between_the_same_states_with_bare_exchange_eV": 10.6, "band_gap_with_spin_orbit_eV": 3.41, "least_direct_gap_with_spin_orbit_eV": 3.42}, "ground_state": {"method": "r²SCAN", "program": "dft", "energy_above_hull_meV_per_atom": 18, "band_gap_eV": 2.26, "magnetic_order": "none"}, "notes_on_the_results": {"notes": ["Other k-points, in another valley or along a flat band, lie so near an edge in energy that whether the gap is direct is too close to tell. Taken at face value, the valence band is 0.02 eV lower at Γ than at the zone-boundary point k = (0.5, 0, 0.5).", "On 32 k-points, with the screening and the empty bands cut off at 100 eV, G₀W₀'s gap is an unconverged 3.02 eV. Extrapolating the mesh, from 16 and 32 points, changes that by 0.00 eV. Extrapolating the basis, by runs with harder PAW files and cutoffs of up to 260 eV on a coarser mesh, and by a remainder that is fitted to higher cutoffs in small cells, changes it by +0.39 eV. The numerical error is about ±0.08 eV, mostly from the basis.", "Spin–orbit coupling changes r²SCAN's gap by under 0.02 eV."]}, "run_times": {"this_property": ["G₀W₀@r²SCAN quasiparticle energies with their ground state, 4 runs (16 atoms): from 6 s (4 k-points, 628 bands, 100 eV screening cutoff) to 26 s (4 k-points, 1,272 bands, 165 eV screening cutoff) on 4 vCPUs (AMD EPYC), summing to 64 s.", "G₀W₀@r²SCAN quasiparticle energies with their ground state, 2 runs (16 atoms): 28 s (32 k-points, 628 bands, 100 eV screening cutoff) and 32 s (4 k-points, 2,433 bands, 260 eV screening cutoff) on 16 vCPUs.", "r²SCAN single point with band energies (16 atoms, 49 k-points, bands at 4 k-points): 10 s on 4 vCPUs (Intel Xeon 6975P-C).", "r²SCAN+SOC single point with band energies (16 atoms, 49 k-points, with a search for the band edges over many further k-points): 20 s on 16 vCPUs (AMD EPYC).", "Together these used 26 vCPU-minutes."]}}